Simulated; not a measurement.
{"formula": "KIO3", "space_group": "R3m", "property": "relaxed structure and ground state", "method": {"name": "RPBE", "program": "dft", "in_general": "The crystal is relaxed with density functional theory in a plane-wave PAW code, using RPBE, a GGA functional, with spin. DFT starts from a learned potential's guess (PET-MAD or PET-OMat) where that lies near the starting structure, and from the starting structure too where the guess goes far. A few collinear magnetic orders are tried wherever a moment survives, and the relaxation keeps the starting symmetry unless such an order lowers it. All this is at 0 K, for perfectly ordered crystals, without zero-point energy, spin–orbit coupling, a Hubbard U or long-range dispersion forces.", "caveats": ["At room temperature the crystal is triclinic, so a measurement may be of that form and not of this one."]}, "structure": {"cell": {"a": 6.492, "c": 9.147}, "sites": [["K", "3a", 0, 0, 0], ["I", "3a", 0, 0, 0.5304], ["O", "9b", 0.147, 0.853, 0.4423]], "relaxed_in": "RPBE", "starting_structure": "a calculated one from the Materials Project", "before_relaxation": {"space_group": "R3m", "cell": {"a": 6.203, "c": 7.864}, "sites": [["K", "3a", 0, 0, 0], ["I", "3a", 0, 0, 0.4985], ["O", "9b", 0.1488, 0.8512, 0.3883]]}}, "values": {"volume_Å3_per_atom": 22.26, "density_g_per_cm3": 3.19, "formation_energy_eV_per_atom": -0.792, "band_gap_eV": 3.25, "least_direct_gap_eV": 3.25, "magnetic_order": "none"}, "notes_on_the_results": {"notes": ["Relaxed KIO₃: space group R3m, 5 atoms in the primitive cell, 22.26 Å³ per atom, 3.19 g/cm³", "Neighbours: K has 9 O (3 at 2.93 and 6 at 3.40 Å). I has 3 O at 1.84 Å [IO₃ trigonal pyramid]. O has 1 I at 1.84 Å and 3 K (1 at 2.93 and 2 at 3.40 Å).", "The strongest bonds, judged by their lengths, form a three-dimensional network, which would be layers without the K–O bonds of 3.40 Å or more.", "Formation energy: −0.792 eV per atom, from bcc K (space group Im-3m), solid I₂ (space group Cmce) and O₂ molecules.", "Magnetism: no moments survive from a start with parallel spins.", "Band gap (RPBE): 3.25 eV, direct, at the zone-boundary point k = (0, 0, 1.5). Here k is in the reciprocal axes of the conventional cell."]}, "run_times": {"this_calculation": ["RPBE single point (5 atoms, 108 k-points, spin-polarised): 3 s on 4 vCPUs (AMD EPYC).", "RPBE relaxation, 3 runs (5 atoms): from 8 s (400 k-points, 2 steps) to 13 s (108 k-points, 13 steps) on 4 vCPUs (AMD EPYC), summing to 31 s.", "RPBE single point with band energies, 2 runs (5 atoms, 108 k-points): 4 s (bands at 17 k-points) and 6 s (bands at 69 k-points) on 4 vCPUs.", "Together these used 2.9 vCPU-minutes."]}}